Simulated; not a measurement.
{"formula": "Sr2NiPd3Ga4", "space_group": "P-4m2", "property": "orbital make-up of the electronic states", "method": {"name": "r²SCAN, with Löwdin's projections of the states", "program": "our DFT code", "known_error": "In our tests on 61 crystals, our DFT code and VASP agreed within 0.05 eV on a centre and 1 point on a share nine times in ten, but another choice of orbitals often changes a share by 10 to 60% of itself, and typically moves a centre by 0.1 eV, or by 0.3 for an early metal's d and 0.7 for a metal's p."}, "notes": ["Our DFT code projects the states on free atoms' orbitals, made orthogonal by Löwdin's method, and our own script averages over energy, so counts and shares are approximate.", "A shell's centre is the mean energy of the middle 80% of its filled states, over all its element's atoms, and its marks are the means around their 10% and 90% points. Its count includes its share of the bonds, so a formally empty shell has one too.", "Energies are from the Fermi level, and states are counted down to −12 eV, or −17 for Ga 4s and Ga 4p. A shell may have gaps between its marks, so its centre is a mean and needn't be a level. Weight in a distant band can pull a mark far out, and the centre too.", "Densities of states are of both spins, and are converged to about 5%, except beside narrow peaks and in dips. Those at the Fermi level are averaged over about 0.1 eV, so beside a steep edge they take in its tail.", "The rest of the states lies in shells that aren't named, such as most elements' outer s, or in no orbital, as between the atoms. Most metals' empty p shells aren't projected on, so their neighbours' counts and shares take in part of that weight.", "The empty d shell of Sr is projected on for the shares, and not for the counts.", "The d shell of Sr is wide enough to take in part of the neighbours' states, so its weight at the Fermi level can be too high."], "structure": {"cell": {"a": 4.402, "c": 10.032}, "sites": [["Sr", "2g", 0, 0.5, 0.2418], ["Ni", "1a", 0, 0, 0], ["Pd", "1b", 0.5, 0.5, 0], ["Pd", "2g", 0, 0.5, 0.6315], ["Ga", "1c", 0.5, 0.5, 0.5], ["Ga", "1d", 0, 0, 0.5], ["Ga", "2g", 0, 0.5, 0.8876]], "relaxed_in": "r²SCAN", "starting_structure": "a calculated one from the Alexandria database"}, "values": {"filled_shells": {"Ni 3d": {"electrons_per_atom": 8.9, "centre_eV": -1.62, "lower_mark_eV": -2.4, "upper_mark_eV": -0.8}, "Pd 4d": {"electrons_per_atom": 9.4, "centre_eV": -3.46, "lower_mark_eV": -4.7, "upper_mark_eV": -2.2}, "Ga 4s": {"electrons_per_atom": 1.3, "centre_eV": -6.43, "lower_mark_eV": -8.3, "upper_mark_eV": -1.6}, "Ga 4p": {"electrons_per_atom": 2.3, "centre_eV": -2.66, "lower_mark_eV": -5.6, "upper_mark_eV": -0.4}}, "states_at_the_fermi_level_per_eV_per_atom": 0.5, "mean_states_per_eV_per_atom_in_ranges_from_the_fermi_level": {"−1.5 to 0 eV": 0.58, "−0.3 to 0 eV": 0.57, "0 to 0.3 eV": 0.49, "0 to 1.5 eV": 0.45}, "shares_at_the_fermi_level_percent": {"Ga 4p": 42, "Sr 4d": 16, "Ni 3d": 14, "Pd 4d": 14, "Ga 4s": 6, "the rest": 8}, "states_at_the_fermi_level_per_eV_per_atom_of_its_element": {"Sr 4d": 0.4, "Ni 3d": 0.72, "Pd 4d": 0.23, "Ga 4s": 0.07, "Ga 4p": 0.53}}, "ground_state": {"method": "r²SCAN", "program": "our DFT code", "energy_above_hull_meV_per_atom": 46, "magnetic_order": "none"}, "notes_on_the_results": {"notes": ["Within 1.5 eV of the Fermi level the density of states, per eV and atom and averaged over about 0.1 eV, is highest (1.20) at −1.45 eV. It stays above half of that from −2.23 to −1.18 eV, which reaches beyond those 1.5 eV. Within 1.5 eV of the Fermi level it is lowest (0.35) at −0.85 eV."]}, "run_times": {"this_property": ["Our DFT code, r²SCAN single point with density of states, 2 runs (10 atoms, 256 k-points, 1,575-point k-mesh for the density of states): 33 to 42 s each on 16 vCPUs (AMD EPYC).", "Of these, the runs added for the analysis of the shells (methods run: r²SCAN) used 8.8 vCPU-minutes.", "Of these, the runs added for the analysis of the Fermi level (methods run: r²SCAN) used 11 vCPU-minutes.", "A calculation may also rest on runs that weren't added for it."]}}